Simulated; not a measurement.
{"formula": "LaYAg3", "space_group": "Cmcm", "property": "orbital make-up of the electronic states", "method": {"name": "r²SCAN, with Löwdin's projections of the states", "program": "our DFT code", "known_error": "In our tests on 61 crystals, our DFT code and VASP agreed within 0.05 eV on a centre and 1 point on a share nine times in ten, but another choice of orbitals often changes a share by 10 to 60% of itself, and typically moves a centre by 0.1 eV, or by 0.3 for an early metal's d and 0.7 for a metal's p."}, "notes": ["Our DFT code projects the states on free atoms' orbitals, made orthogonal by Löwdin's method, and our own script averages over energy, so counts and shares are approximate.", "A shell's centre is the mean energy of the middle 80% of its filled states, over all its element's atoms, and its marks are the means around their 10% and 90% points. Its count includes its share of the bonds, so a formally empty shell has one too.", "Energies are from the Fermi level, and states are counted down to −12 eV, or −17 for La 5d and Y 4d. A shell may have gaps between its marks, so its centre is a mean and needn't be a level. Weight in a distant band can pull a mark far out, and the centre too.", "Densities of states are of both spins, and are converged to about 5%, except beside narrow peaks and in dips. Those at the Fermi level are averaged over about 0.1 eV, so beside a steep edge they take in its tail.", "The rest of the states lies in shells that aren't named, such as most elements' outer s, or in no orbital, as between the atoms. Most metals' empty p shells aren't projected on, so their neighbours' counts and shares take in part of that weight.", "The d shells of La and Y are wide enough to take in part of the neighbours' states, so their weight in the filled states and at the Fermi level can be too high.", "The f shell of La is empty in the free atom, so its count is mixed in from other states, and its weight in the filled states and at the Fermi level depends much on the projection."], "structure": {"cell": {"a": 3.743, "b": 28.088, "c": 4.715}, "sites": [["La", "4c", 0, 0.0758, 0.25], ["Y", "4c", 0, 0.7915, 0.25], ["Ag", "4c", 0, 0.377, 0.25], ["Ag", "4c", 0, 0.4751, 0.25], ["Ag", "4c", 0, 0.6802, 0.25]], "relaxed_in": "r²SCAN", "starting_structure": "a calculated one from the Alexandria database"}, "values": {"filled_shells": {"La 5d": {"electrons_per_atom": 2.3, "centre_eV": -1.99, "lower_mark_eV": -5.5, "upper_mark_eV": -0.2}, "La 4f": {"electrons_per_atom": 0.1, "centre_eV": -1.77, "lower_mark_eV": -5.5, "upper_mark_eV": -0.1}, "Y 4d": {"electrons_per_atom": 2.0, "centre_eV": -1.7, "lower_mark_eV": -5.2, "upper_mark_eV": -0.1}, "Ag 4d": {"electrons_per_atom": 9.8, "centre_eV": -5.16, "lower_mark_eV": -5.9, "upper_mark_eV": -4.3}}, "states_at_the_fermi_level_per_eV_per_atom": 0.9, "mean_states_per_eV_per_atom_in_ranges_from_the_fermi_level": {"−1.5 to 0 eV": 0.49, "−0.3 to 0 eV": 0.83, "0 to 0.3 eV": 0.91, "0 to 1.5 eV": 0.97}, "shares_at_the_fermi_level_percent": {"Y 4d": 33, "La 5d": 33, "La 4f": 4, "Ag 4d": 3, "the rest": 27}, "states_at_the_fermi_level_per_eV_per_atom_of_its_element": {"La 5d": 1.46, "La 4f": 0.16, "Y 4d": 1.51, "Ag 4d": 0.048}}, "ground_state": {"method": "r²SCAN", "program": "our DFT code", "energy_above_hull_meV_per_atom": 27, "magnetic_order": "none"}, "notes_on_the_results": {"notes": ["Within 1.5 eV of the Fermi level the density of states, per eV and atom and averaged over about 0.1 eV, is highest (1.27) at the upper end of that range. Within 1.5 eV of the Fermi level it is lowest (0.23) at −1.45 eV."]}, "run_times": {"this_property": ["Our DFT code, r²SCAN single point with density of states (10 atoms, 800 k-points, 4,536-point k-mesh for the density of states): 2.3 min on 16 vCPUs (AMD EPYC)."]}}